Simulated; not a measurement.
{"formula": "SrCu5Si2", "space_group": "Immm", "property": "relaxed structure and formation energy", "method": {"name": "r²SCAN", "program": "dft", "known_error": "On alloys and other crystals with few anions or none in our tests, it missed measured formation enthalpies by 0.05 eV per atom and volumes by 1.5% on average. Its competing phases and elements may have used any of our builds. Put on one zero, their energies agreed within 0.13 meV per atom in nine of ten, but about one magnetic run in fifty ended in another state."}, "notes": ["A learned potential took the relaxation's first steps, and DFT finished it. No distortion of lower symmetry was looked for, except any that an order of spins or orbitals brings, so the crystal may be unstable against one.", "The hull is built from a list of measured and predicted phases of these elements, in the same method. Most of those were relaxed by a learned potential and then loosely by DFT, which in a few left the potential's cell as it was.", "In our tests the cohesive energies of 22 transition metals missed by 0.4 eV per atom on average, and a compound carries its elements' errors in proportion.", "The states at the Fermi level are averaged over about 0.1 eV.", "A label such as Cu1 counts that element's sites, in the structure's order.", "The formation energy is relative to fcc Sr (ferromagnetic in r²SCAN, unlike the real metal; the moments lower that metal by about 8 meV per Sr atom), fcc Cu and diamond Si.", "Our list of phases has no other structure of this formula, so none was compared."], "structure": {"cell": {"a": 3.953, "b": 6.723, "c": 9.383}, "sites": [["Sr", "2a", 0, 0, 0], ["Cu", "2d", 0.5, 0, 0.5], ["Cu", "8l", 0, 0.1796, 0.3429], ["Si", "4j", 0.5, 0, 0.2567]], "relaxed_in": "r²SCAN", "before_relaxation": {"source": "a calculated one from the Alexandria database", "space_group": "Immm", "cell": {"a": 3.956, "b": 6.798, "c": 9.477}, "sites": [["Sr", "2a", 0, 0, 0], ["Cu", "2d", 0.5, 0, 0.5], ["Cu", "8l", 0, 0.1806, 0.3449], ["Si", "4j", 0.5, 0, 0.2561]]}}, "values": {"formation_energy_eV_per_atom": -0.175, "energy_above_hull_meV_per_atom": 75, "cohesive_energy_eV_per_atom": 4.0, "band_gap_eV": 0.0, "states_at_fermi_level_per_eV_per_atom": 0.36, "unenhanced_sommerfeld_coefficient_mJ_per_K2_per_mol_of_atoms": 0.84, "density_g_per_cm3": 6.15, "volume_Å3_per_atom": 15.58, "magnetic_order": "none", "dimensions_of_bonding": 3, "is_polar": false, "nearest_neighbours_Å": {"Cu–Si": 2.28, "Sr–Si": 3.12}, "neighbours": {"Sr": "4 Si at 3.12 Å and 14 Cu (8 at 3.27, 2 at 3.36 and 4 at 3.44 Å)", "Cu1": "2 Si at 2.28 Å (180° apart), 8 Cu at 2.75 Å and 2 Sr at 3.36 Å", "Cu2": "3 Si (1 at 2.35 and 2 at 2.45 Å), 6 Cu (1 at 2.42 and 5 at 2.75 to 2.95 Å) and 3 Sr (2 at 3.27 and 1 at 3.44 Å)", "Si": "7 Cu (1 at 2.28, 2 at 2.35 and 4 at 2.45 Å) and 2 Sr at 3.12 Å"}, "shortest_distances_of_other_pairs_Å": {"Si–Si": 3.9, "Sr–Sr": 3.95}, "lowest_mixture_of_other_formulas": [{"formula": "SrCu9Si4", "space_group": "I4/mcm", "share_of_atoms": 0.35, "formation_energy_eV_per_atom": -0.243, "structure_is_from": "the Materials Project"}, {"formula": "Cu", "share_of_atoms": 0.35}, {"formula": "Sr2CuSi3", "space_group": "Fmmm", "share_of_atoms": 0.3, "formation_energy_eV_per_atom": -0.549, "structure_is_from": "OQMD"}], "energy_above_that_mixture_meV_per_atom": 75}, "notes_on_the_results": {"notes": ["No lower state came from starting with parallel spins."]}, "run_times": {"relaxation_and_ground_state": ["The learned potential PET-MAD, first guess at the structure, which DFT may not use (8 atoms): 10 s on 4 vCPUs (Intel Xeon).", "r²SCAN single point, 5 runs (8 atoms): from 8 s (288 k-points, light settings) to 19 s (720 k-points) on 4 vCPUs, summing to 67 s.", "r²SCAN relaxation, 2 runs (8 atoms): 10 s (288 k-points, 5 steps) and 10 s (720 k-points, 4 steps) on 16 vCPUs (AMD EPYC).", "r²SCAN single point with band energies (8 atoms, 360 k-points, bands at 286 k-points): 13 s on 16 vCPUs (AMD EPYC).", "Together these used 14 vCPU-minutes."]}}